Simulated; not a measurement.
{"formula": "Mg2Ir2P", "space_group": "P4/mbm", "property": "plasma frequency and Fermi velocity", "method": {"name": "r²SCAN", "program": "The DFT code and BoltzTraP2 26.3.1", "known_error": "In our tests on 28 metals, its plasma frequencies missed the measured ones by 13% in the median and were mostly too high, most of all in the magnets Fe and FeSn, at 1.7 and 2.6 times the measured."}, "notes": ["BoltzTraP2 interpolated the bands from 792 irreducible k-points. The sums over the Fermi surface are at 300 K, without spin–orbit coupling. The plasma frequency is Drude's, unscreened. All electrons are taken to have one mean free path λ, which isn't calculated. Correlations that make electrons heavier are left out."], "values": {"plasma_frequency_eV": 4.39, "rms_fermi_velocity_1e5_m_per_s": 5.0, "resistivity_times_mean_free_path_1e-16_ohm_m2": 14.6, "lowest_plasma_frequency_eV": 3.82, "highest_plasma_frequency_eV": 5.37, "resistivity_times_mean_free_path_along_best_axis_1e-16_ohm_m2": 11.2, "resistivity_times_mean_free_path_along_worst_axis_1e-16_ohm_m2": 17.1}, "structure": {"cell": {"a": 6.062, "c": 4.356}, "sites": [["Mg", "4g", 0.1623, 0.6623, 0], ["Ir", "4h", 0.3446, 0.8446, 0.5], ["P", "2b", 0, 0, 0.5]], "relaxed_in": "r²SCAN", "starting_structure": "a calculated one from the Alexandria database"}, "ground_state": {"method": "r²SCAN", "program": "dft", "energy_above_hull_meV_per_atom": 116, "magnetic_order": "none"}, "notes_on_the_results": {"notes": ["The plasma frequency is 3.82 eV in the ab plane and 5.37 along c, with a root mean square of 4.39. On their own k-mesh, these sums have 0.47 states per eV and atom at the Fermi level.", "The resistivity times λ is 17.1 × 10⁻¹⁶ Ω m² in the ab plane and 11.2 along c, with a harmonic mean of 14.6."]}, "run_times": {"this_property": ["r²SCAN single point with band energies (10 atoms, 300 k-points, bands at 60 k-points): 26 s on 4 vCPUs (Intel Xeon).", "r²SCAN single point with band energies, 6 runs (10 atoms, 300 k-points): from 7 s (bands at 135 k-points) to 17 s (bands at 792 k-points) on 16 vCPUs, summing to 56 s.", "BoltzTraP2, band interpolation and Boltzmann transport, 4 runs (10 atoms, 6 bands): from 8 s (60 irreducible k-points) to 15 s (792 irreducible k-points) on 4 vCPUs (AMD EPYC), summing to 40 s.", "Together these used 19 vCPU-minutes."]}}